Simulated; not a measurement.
{"formula": "Si2Te", "space_group": "Cmcm", "property": "Seebeck coefficient against doping and temperature", "of": {"carriers": "holes"}, "method": {"name": "Boltzmann equation at a constant relaxation time, on HSE06's bands with spin–orbit coupling, as our own script fitted them to its levels and r²SCAN's", "program": "The DFT code and BoltzTraP2 26.3.1", "known_error": "In our tests on five undoped semimetals at 300 K, it had the wrong sign in two, and missed the measured coefficients by 8 to 79 μV/K, while it gave another, Fe₂VAl, a false gap of about 1 eV. In later tests with the DFT code on ScAs and WSi₂, whose bands overlap by over 1 eV, it had the right signs, and missed their small coefficients by up to 7 μV/K. Our only test on a doped crystal whose bands overlap by over 0.1 eV in r²SCAN was Cu₃SbSe₄, which is really a semiconductor, and there it missed measured coefficients by up to 370 μV/K. Our checks add no k-points between the lines that a note describes, so a value can occasionally be off by several times what they show, above all where many bands cross near an edge, as in a supercell."}, "notes": ["Each mass is that of one parabolic band with as many holes and the same conductivity or Seebeck coefficient. Those are of the holes alone, and count the undoped crystal's own among them.", "The values without an axis are for grains of all orientations side by side.", "While one sign of carrier conducts, the coefficient depends on how the relaxation time changes with energy, and not on its length. The second set of values has scattering in proportion to the density of states, which in doped crystals missed measurements by more, nearly always falling short, and sometimes had the wrong sign.", "Doping only moves the Fermi level in the static crystal's bands, which is crude at 10²¹ per cm³. Phonon drag and polarons are left out, and whether the crystal can be so doped or so heated isn't calculated."], "caution": "Some of these results are doubtful; see the notes after them.", "values": {"net_doping_per_cm3": [1e+18, 1e+19, 1e+20, 1e+21], "seebeck_coefficient_microvolt_per_K": {"300 K": [1, 136, 77, null], "600 K": [-12, 27, 120, 44], "900 K": [-21, -3, 108, 64]}, "seebeck_coefficient_with_scattering_by_density_of_states_microvolt_per_K": {"300 K": [4, 117, 54, null], "600 K": [3, 31, 84, -2], "900 K": [12, 22, 73, 6]}, "seebeck_coefficient_by_axis_microvolt_per_K": {"a": {"300 K": [-14, 127, 77, null], "600 K": [-30, 11, 120, 53], "900 K": [-27, -9, 107, 74]}, "b": {"300 K": [248, 223, 76, null], "600 K": [224, 217, 130, 17], "900 K": [186, 187, 156, 29]}, "c": {"300 K": [-186, -46, 74, null], "600 K": [-172, -150, 81, 39], "900 K": [-206, -196, -38, 56]}}, "conductivity_over_relaxation_time_1e18_per_ohm_m_s": {"300 K": [0.79, 1.0, 7.5, null], "600 K": [3.1, 3.2, 7.6, 52], "900 K": [6.4, 6.4, 8.8, 51]}, "conductivity_over_relaxation_time_by_axis_1e18_per_ohm_m_s": {"a": {"300 K": [1.7, 2.1, 15, null], "600 K": [6.7, 6.7, 15, 120], "900 K": [14, 14, 18, 110]}, "b": {"300 K": [0.37, 0.74, 6.3, null], "600 K": [1.4, 1.7, 6.1, 35], "900 K": [2.8, 3.1, 6.4, 32]}, "c": {"300 K": [0.35, 0.26, 1.2, null], "600 K": [1.3, 1.1, 1.3, 7.2], "900 K": [2.7, 2.5, 1.9, 7.0]}}, "undoped_seebeck_coefficient_microvolt_per_K": {"300 K": -20, "600 K": -17, "900 K": -23}, "undoped_seebeck_coefficient_with_scattering_by_density_of_states_microvolt_per_K": {"300 K": -13, "600 K": 0, "900 K": 11}, "undoped_seebeck_coefficient_by_axis_microvolt_per_K": {"a": {"300 K": -36, "600 K": -34, "900 K": -29}, "b": {"300 K": 247, "600 K": 224, "900 K": 186}, "c": {"300 K": -195, "600 K": -174, "900 K": -207}}, "undoped_conductivity_over_relaxation_time_1e18_per_ohm_m_s": {"300 K": 0.8, "600 K": 3.1, "900 K": 6.4}, "undoped_conductivity_over_relaxation_time_by_axis_1e18_per_ohm_m_s": {"a": {"300 K": 1.7, "600 K": 6.7, "900 K": 14}, "b": {"300 K": 0.34, "600 K": 1.3, "900 K": 2.8}, "c": {"300 K": 0.37, "600 K": 1.3, "900 K": 2.7}}, "undoped_carriers_of_each_sign_per_cm3": {"300 K": 5e+18, "600 K": 2.1e+19, "900 K": 4.5e+19}, "fermi_level_below_the_valence_band_top_eV": {"300 K": [-0.03, 0.0, 0.11, null], "600 K": [-0.03, -0.01, 0.1, 0.49], "900 K": [-0.02, -0.01, 0.08, 0.47]}, "conductivity_mass_in_electron_masses": {"300 K": [0.39, 0.38, 0.37, null], "600 K": [0.38, 0.38, 0.39, 0.54], "900 K": [0.4, 0.4, 0.41, 0.56]}, "seebeck_mass_in_electron_masses": {"300 K": [0.67, 0.66, 0.58, null], "600 K": [0.6, 0.6, 0.57, 0.74], "900 K": [0.59, 0.59, 0.58, 0.73]}, "highest_power_factor_over_relaxation_time_1e10_W_per_m_K2_s": {"300 K": 5.2, "600 K": 12, "900 K": 22}, "doping_at_that_power_factor_per_cm3": {"300 K": 5e+19, "600 K": 1e+20, "900 K": 6e+20}, "seebeck_coefficient_at_that_power_factor_microvolt_per_K": {"300 K": 119, "600 K": 105, "900 K": 83}, "with_a_coefficient_of_at_least_100_microvolt_per_K": {"highest_power_factor_over_relaxation_time_1e10_W_per_m_K2_s": {"900 K": 21}, "doping_at_that_power_factor_per_cm3": {"900 K": 3e+20}, "seebeck_coefficient_at_that_power_factor_microvolt_per_K": {"900 K": 101}}, "gap_of_these_bands_eV": 0.05}, "structure": {"cell": {"a": 3.975, "b": 20.417, "c": 3.83}, "sites": [["Si", "4c", 0, 0.0336, 0.25], ["Si", "4c", 0, 0.5973, 0.25], ["Te", "4c", 0, 0.322, 0.25]], "relaxed_in": "r²SCAN+rVV10", "starting_structure": "a calculated one from the Alexandria database"}, "ground_state": {"method": "r²SCAN+rVV10", "program": "dft", "energy_above_hull_meV_per_atom": null, "magnetic_order": "none"}, "notes_on_the_results": {"notes": ["The bands are r²SCAN's, corrected by a fit to HSE06's own levels at 79 k-points. Near the edges the fit misses a point that is left out of it by about 7 meV, on average.", "The bands have a gap of 0.05 eV, against an overlap of 0.23 eV in r²SCAN with spin–orbit coupling. A narrow gap or an overlap can change much with the method, and these results with it.", "Within 0.3 eV of their top, the valence bands have maxima at the zone-boundary point k = (0, 1, 0) (one valley). Here k is in the reciprocal axes of the conventional cell. Valleys with a barrier of under 15 meV between them count as one. Where two bands cross, the interpolation can make the crossing look like a valley.", "The sums count the calculated bands' states within 1.2 eV of the band edges, with BoltzTraP2's limit on the Fermi function's argument (fd._FD_XMAX) set to 60. For the second set, our script finds the mean squared velocity at each energy in bins of 0.005 meV, on up to eight randomly shifted k-meshes.", "BoltzTraP2 interpolated the bands from 1,030 k-points that symmetry leaves distinct, and misses further points near the edges by about 1 meV. The crystal's lattice planes lie up to 10.2 Å apart, so each k-point near a band edge was put on a line of 16 across the zone, at right angles to those planes. As a check, the sums were repeated with lines of half as many, and with a Fourier series that is smoother from one line to the next, and on a coarser mesh of the interpolated bands, each time with other random shifts. That changes the given tables of Seebeck coefficients and conductivities by 1% or less, with a coefficient's size taken as at least 86 μV/K and at most 500.", "If the real crystal has a gap, even HSE06 may leave it too narrow or closed, since the structure was relaxed without one, which can move the bonds that set it.", "The undoped crystal's own electrons and holes change the coefficient by 10 μV/K or more up to 10¹⁹ per cm³ at 300 K, up to 10²⁰ at 600 K and up to 10²⁰ at 900 K, and the second set's often at heavier doping and lower temperature too. Those values, of which some even have their sign reversed, hang on the gap, and on giving electrons and holes the same relaxation time.", "The undoped values hang on the gap, and the coefficient above all on the assumption that electrons and holes have the same relaxation time. At 900 K the two sets disagree even in its sign, so the bands alone don't settle it.", "A null Seebeck coefficient at one doping is where the Fermi level would lie over 0.5 eV beyond the gap, which wasn't calculated.", "The highest power factor is sought among the dopings of 10¹⁷ to 10²¹ per cm³ that give the coefficient the carriers' own sign, and leave the Fermi level within 0.5 eV of the gap. At 900 K its coefficient is under 100 μV/K in size, so the carriers' own conduction of heat would leave a poor thermoelectric."]}, "run_times": {"this_property": ["r²SCAN single point (6 atoms, 60 k-points): 5 s on 4 vCPUs (AMD EPYC).", "r²SCAN single point (6 atoms, 640 k-points): 8 s on 4 vCPUs (AMD EPYC 9R45).", "r²SCAN single point with band energies, 2 runs (6 atoms, 280 k-points): 7 s (bands at 270 k-points) and 9 s (bands at 798 k-points) on 16 vCPUs (AMD EPYC).", "r²SCAN single point with band energies, 2 runs (6 atoms, 280 k-points): 9 s (bands at 20 k-points) and 10 s (bands at 25 k-points) on 4 vCPUs (AMD EPYC).", "r²SCAN+SOC single point with band energies, 9 runs (6 atoms, 324 k-points): from 10 s (bands at 2 k-points) to 21 s (bands at 191 k-points) on 16 vCPUs (AMD EPYC), summing to 2.3 min.", "Gaussian-process model of a hybrid's correction to the bands, 4 runs: 1 to 2 s each on 4 vCPUs (Intel Xeon), summing to 6 s.", "HSE06+SOC single point with band energies, 3 runs (6 atoms, 60 k-points, light settings): from 55 s (bands at 19 k-points) to 62 s (bands at 23 k-points) on 16 vCPUs (AMD EPYC), summing to 2.9 min.", "r²SCAN+SOC single point with band energies, 3 runs (6 atoms, 324 k-points): from 55 s to 72 s (both of those: bands at 232 k-points) on 16 vCPUs (Intel Xeon), summing to 3.2 min.", "BoltzTraP2, band interpolation and Boltzmann transport, 4 runs (6 atoms, 4 bands): from 27 s to 46 s (both of those: 1,030 irreducible k-points) on 4 vCPUs (AMD EPYC), summing to 2.4 min.", "BoltzTraP2, band interpolation and search for valleys (6 atoms, 4 bands, 339 irreducible k-points): 14 s on 4 vCPUs (AMD EPYC).", "Together these used 2.5 vCPU-hours."]}}